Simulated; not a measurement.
{"formula": "ScNiSi2", "space_group": "Immm", "property": "Bader charges", "method": {"name": "r²SCAN, with Bader's analysis of the density", "program": "our DFT code", "known_error": "In our tests on over 100 crystals, our DFT code's and VASP's mean charges of an element differed by 0.01 e in the median, and by about 0.3 e at most, in perchlorates, where our DFT code's match a calculation with all the electrons."}, "notes": ["Sites are numbered by element in the order of the structure's list, and are given only where an element's atoms differ by 0.05 e or more.", "A Bader charge is not an oxidation state: in a salt it's usually smaller, and in an alloy it also counts how the atoms share the space.", "Our own script averages the atoms' charges, and gives any maximum of the density on a bond between two like atoms of a non-metal or metalloid to those atoms.", "Electrons between the atoms, as in an electride, count as an atom's unless the density has a maximum there."], "structure": {"cell": {"a": 3.903, "b": 8.039, "c": 14.989}, "sites": [["Sc", "4g", 0, 0.2378, 0], ["Sc", "4i", 0, 0, 0.203], ["Ni", "8l", 0, 0.251, 0.3523], ["Si", "4i", 0, 0, 0.42], ["Si", "4j", 0.5, 0, 0.0759], ["Si", "8l", 0, 0.3428, 0.1991]], "relaxed_in": "r²SCAN", "starting_structure": "a calculated one from the Alexandria database"}, "values": {"mean_charges_e": {"Sc": 1.57, "Ni": -1.12, "Si": -0.22}, "charges_of_unlike_sites_e": {"Sc1": 1.62, "Sc2": 1.52, "Si1": -0.15, "Si2": -0.76, "Si3": 0.01}, "mean_basin_volumes_Å3": {"Sc": 10.8, "Ni": 15.0, "Si": 16.5}}, "ground_state": {"method": "r²SCAN", "program": "our DFT code", "energy_above_hull_meV_per_atom": 24, "magnetic_order": "none"}, "notes_on_the_results": {"notes": ["The remaining notes are on the crystal's structure and ground state.", "The crystal lies 24 meV per atom above another structure of this formula, one built by analogy with a form of LuNiSi₂, in space group Cmcm."]}, "run_times": {"this_property": ["Our DFT code, r²SCAN single point with Bader charges (16 atoms, 400 k-points): 17 s on 16 vCPUs (AMD EPYC)."]}}